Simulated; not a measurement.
{"formula": "Ca2Ag2In", "space_group": "P4/mbm", "property": "electric field gradients and quadrupole couplings", "method": {"name": "r²SCAN", "program": "dft", "known_error": "In our tests on 74 crystals, 83 quadrupole couplings of various elements lay typically 10% from the measured ones, and within 25% four times in five, though small ones can be far off."}, "notes": ["The gradients are for atoms at rest. Vzz is the tensor's principal value of largest size. A coupling is the size of eQVzz/h, for the isotope's tabulated quadrupole moment Q (Stone, IAEA, INDC(NDS)-0833, 2021).", "Spin–orbit coupling is left out, which can move the gradients at and beside In. In our tests it moved some heavy elements' by next to nothing, and Bi's in Bi₂Se₃ by over half."], "caution": "Some of these results are doubtful; see the notes after them.", "structure": {"cell": {"a": 7.849, "c": 4.077}, "sites": [["Ca", "4g", 0.178, 0.678, 0], ["Ag", "4h", 0.3756, 0.8756, 0.5], ["In", "2b", 0, 0, 0.5]], "relaxed_in": "r²SCAN", "starting_structure": "a calculated one from the Alexandria database"}, "values": {"sites": {"Ca": {"Vzz_1e21_V_per_m2": 1.03, "asymmetry": 0.23, "isotope": "43Ca", "quadrupole_coupling_size_MHz": 1.02, "highest_NQR_line_MHz": 0.217}, "Ag": {"Vzz_1e21_V_per_m2": 8.91, "asymmetry": 0.45}, "In": {"Vzz_1e21_V_per_m2": 9.58, "asymmetry": 0.0, "Vzz_axis": "along c", "isotope": "115In", "quadrupole_coupling_size_MHz": 179, "highest_NQR_line_MHz": 29.8}}}, "ground_state": {"method": "r²SCAN", "program": "dft", "energy_above_hull_meV_per_atom": 38, "magnetic_order": "none"}, "notes_on_the_results": {"notes": ["By Löwdin's projections, In's p orbital along the axis of Vzz holds 0.76 electrons, and the two across it 0.96 each on average. These counts move charge from anions to cations, so they compare only between sites with like neighbours, and to about 0.03 electron. In our tests such counts followed large changes of a gradient, but not always those of about 10%.", "At Ca and Ag, a coarser mesh of k-points may change the gradient by up to a quarter, or by 0.04 × 10²¹ V/m² where it is small.", "The remaining notes are on the crystal's structure and ground state.", "The crystal lies 38 meV per atom above another structure of this formula, one built by analogy with a form of LiCa₂Ag₂, in space group C2/c."]}, "run_times": {"this_property": ["r²SCAN single point with electric field gradients (10 atoms, 1,620 k-points): 19 s on 16 vCPUs (AMD EPYC).", "r²SCAN single point with electric field gradients (10 atoms, 704 k-points): 34 s on 4 vCPUs (AMD EPYC).", "r²SCAN single point (10 atoms, 350 k-points): 31 s on 4 vCPUs (AMD EPYC).", "Together these used 9.4 vCPU-minutes."]}}